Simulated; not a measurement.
{"formula": "GdCoOsSi2", "space_group": "I-4m2", "property": "electric field gradients and quadrupole couplings", "method": {"name": "r²SCAN", "program": "dft", "known_error": "These runs use the DFT code's usual PAW data, as the ground state did."}, "notes": ["The gradients are for atoms at rest. Vzz is the tensor's principal value of largest size. A coupling is the size of eQVzz/h, for the isotope's tabulated quadrupole moment Q (Stone, IAEA, INDC(NDS)-0833, 2021).", "Spin–orbit coupling is left out, which can move the gradients at and beside Gd and Os. In our tests it moved some heavy elements' by next to nothing, and Bi's in Bi₂Se₃ by over half.", "The gradient at Gd is less sure than the known error says: in our tests on three metals, Gd's was 0.4 to 1.6 times the measured one.", "We haven't compared a gradient at Os with measurement, so the known error doesn't cover it.", "The gradients are those of the magnetic state, whose order, uneven filling of the orbitals or slight distortion can give a site a gradient or an asymmetry that the structure's symmetry forbids. Where it makes a site's atoms differ, the largest is given. An NQR line leaves out the hyperfine field of that order, which would split it.", "The remaining notes are on the crystal's structure and ground state.", "r²SCAN can choose the wrong magnetic order in a metal."], "caution": "Some of these results are doubtful; see the notes after them.", "structure": {"cell": {"a": 4.025, "c": 9.791}, "sites": [["Gd", "2a", 0, 0, 0], ["Co", "2c", 0, 0.5, 0.25], ["Os", "2d", 0, 0.5, 0.75], ["Si", "4e", 0, 0, 0.3706]], "relaxed_in": "r²SCAN", "starting_structure": "a calculated one from the Open Quantum Materials Database"}, "values": {"sites": {"Gd": {"Vzz_1e21_V_per_m2": -12.7, "asymmetry": 0.0, "isotope": "155Gd", "quadrupole_coupling_size_MHz": 389, "highest_NQR_line_MHz": 194}, "Co": {"Vzz_1e21_V_per_m2": -1.05, "asymmetry": 0.02, "isotope": "59Co", "quadrupole_coupling_size_MHz": 10.6, "highest_NQR_line_MHz": 2.28}, "Os": {"Vzz_1e21_V_per_m2": 4.88, "asymmetry": 0.01, "Vzz_axis": "along c", "isotope": "189Os", "quadrupole_coupling_size_MHz": 101, "highest_NQR_line_MHz": 50.7}, "Si": {"Vzz_1e21_V_per_m2": -2.68, "asymmetry": 0.54}}}, "ground_state": {"method": "r²SCAN", "program": "dft", "energy_above_hull_meV_per_atom": 0, "magnetic_order": "antiferromagnetic", "kind_of_order_is_decided_in_this_method": false}, "notes_on_the_results": {"notes": ["By Löwdin's projections in the DFT code, Os's d orbitals hold 7.28 electrons, and dxy + dx²−y² − (dxz + dyz)/2 − dz² is −0.10, with z along the axis of Vzz. These counts move charge from anions to cations, so they compare only between sites with like neighbours, and to about 0.03 electron. A positive imbalance makes Vzz more positive, but uneven p orbitals, which aren't counted, often outweigh it.", "At Gd, Co and Si, a coarser mesh of k-points may change the gradient by up to a quarter, or by 0.04 × 10²¹ V/m² where it is small.", "The remaining notes are on the crystal's structure and ground state.", "The magnetic order is undecided, since the lowest states are too close to rank with confidence."]}, "run_times": {"this_property": ["r²SCAN single point with electric field gradients (10 atoms, 2,800 k-points, spin-polarised): 2.9 min on 16 vCPUs (Intel Xeon).", "r²SCAN single point with electric field gradients on a coarser k-mesh as a check (10 atoms, 1,152 k-points, spin-polarised): 78 s on 16 vCPUs (Intel Xeon).", "r²SCAN single point (10 atoms, 576 k-points, spin-polarised): 74 s on 16 vCPUs (AMD EPYC).", "Together these used 87 vCPU-minutes."]}}